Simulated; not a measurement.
{"fragment": "cyclo[C(CH2CH3)(SiCl2)CHCHCHCH]", "formula": "SiC7H9Cl2", "face": "δ-Ni₂Si(100)", "about": "Part of a network of reactions for the thermal atomic layer deposition of Ni2Si on itself. The slab was cut from the crystal at rev-vdW-DF2's lattice (a = 5.016, b = 3.715, c = 7.040 Å), and is 6.9 Å thick, with its lowest 44% of atoms held and Ni outermost. In rev-vdW-DF2 it had the lowest surface energy, by only 1 to 3%, of 57 endings of 9 low-index faces that aren't polar, each in its smallest cell, at chemical potentials midway between those of the film's equilibria with its two neighbouring solids. In rev-vdW-DF2's tests of this slab with Cl, CO and an adatom, a finer k-mesh than the energies' moved an energy of adsorption by up to 0.007 eV (0.5%), a wider cell (where the site was the same) by 0.009 eV (0.7%), and more held layers by 0.07 eV (5.0%), where the percentages are of those energies' mean size. The film is taken to be this form of the crystal, though it may grow in another, or be amorphous.", "method": "Plane-wave PAW DFT. rev-vdW-DF2 made the structures and vibrations, from starts that learned potentials proposed, and r²SCAN+rVV10, optB88-vdW and RPBE are single points on those structures. optB88-vdW is close kin to rev-vdW-DF2, so their agreement shows little, and RPBE has no dispersion, so it binds large fragments too weakly. A star marks what is adsorbed. Each fragment is alone in its cell on a clean face, where a film that grows is crowded and rough. Energies are electronic, with no zero-point energy unless they say so. The slab is Ni72Si36, with its lowest 48 atoms held, in a cell of 1.57 nm² by 25 Å, with a dipole correction. Its k-mesh is 2×2 shifted for structures and 2×2 shifted for energies, which are extrapolated from a Gaussian smearing of 0.2 eV. Each energy had a search for lower electronic states. rev-vdW-DF2's also tested for a magnet, and the other methods have spin only where it found one. Free molecules and solids were relaxed in rev-vdW-DF2 too, in cells and meshes of their own, and each method has one cutoff for them and the slab. Atoms count as bonded within 1.22 times the sum of their covalent radii plus 0.1 Å, and hollows of different stacking aren't told apart. Wavenumbers are with the slab held still, so by the reduced mass the stretch of a bond to one of its atoms is too low, by up to about half where that atom is much the lighter.", "search": "The learned potential PET-MAD relaxed 112 starts, which were made by docking it at random sites. It then tried 96 changes to the lowest. Another learned potential relaxed 144 more starts. DFT relaxed 4 of the proposed structures.", "known_errors": ["Against 9 binding energies of H, O and small molecules on Ru, Rh and Ir, derived from measurements, the mean absolute error was 0.33 eV (29% of the mean size) in rev-vdW-DF2, 0.49 (43%) in r²SCAN+rVV10, 0.33 (29%) in optB88-vdW and 0.29 (25%) in RPBE. In rev-vdW-DF2, all of them were too strong. RPBE's error is mostly that of NH₃ and two alkanes, which it binds too weakly or not at all. In rev-vdW-DF2, 7 differences between them of over 0.2 eV (0.61 on average) were 25% off, and 100% had the right sign. So rev-vdW-DF2 missed our pass mark (0.2 eV and 25%, with differences under 50% off and 85% right in sign). Trends between faces are barely tested. No measured case had a halogen, a precursor or a large ligand, or was on Mo or a compound.", "A random 75 early fragments were searched again, about three times as hard and from another seed. In rev-vdW-DF2 that found a state over 0.1 eV lower (3% of a mean formation energy) in 6 of them, by at most 0.8 eV. The larger ones among them had had about 50 to 65 starts on PET-MAD, where later ones have 112."], "first_starts_that_became_something_else_on_PET-MAD": {"cyclo[C(CH2CH3)CH(SiCl2)CHCHCH]*": 11, "(EtCp)* + SiCl2*": 7, "cyclo[C(CH2CH3)(SiCl)CHCHCHCH]* + Cl*": 5, "cyclo[C(CH2CH3)(SiCl2)CHCCHCH]* + H*": 4, "others": 9}, "formation_energy_eV": {"reaction": "7 CH4(g) + SiH4(g) + 2 HCl(g) → cyclo[C(CH2CH3)(SiCl2)CHCHCHCH]* + 12.5 H2(g)", "rev-vdW-DF2": 2.6, "r²SCAN+rVV10": 3.19, "optB88-vdW": 2.64, "RPBE": 5.81, "range": "3.21 eV, 90% of their mean size (0.59 eV without RPBE)", "signs": "agree"}, "in_rev-vdW-DF2": {"bonded": "Si to 2 Ni and 1 Si; Cl to 1 Ni; C to 1 Ni (×4)", "bonds_to_the_slab_Å": {"Si9–Ni(s)": [2.25, 2.41], "Si9–Si(s)": [2.91], "Cl11–Ni(s)": [2.29], "C12–Ni(s)": [2.12], "C14–Ni(s)": [2.11], "C16–Ni(s)": [2.05], "C18–Ni(s)": [2.13]}, "own_bonds_Å": {"C1–C5": 1.53, "C5–C8": 1.57, "C8–Si9": 1.93, "Si9–Cl10": 2.1, "Si9–Cl11": 2.24, "C8–C12": 1.52, "C12–C14": 1.41, "C14–C16": 1.48, "C8–C18": 1.53, "C16–C18": 1.41}, "bader_charge_e": -0.2, "bader_charges_e": {"C1": 0.03, "C5": 0.04, "C8": -0.58, "Si9": 1.89, "Cl10": -0.73, "Cl11": -0.64, "C12": -0.11, "C14": -0.11, "C16": -0.12, "C18": -0.11}, "work_function_eV": {"clean": 4.96, "with_it": 4.6}, "d_band_centre_of_the_bonded_atoms_when_clean_eV": -1.49, "largest_move_of_a_slab_atom_Å": 0.5, "wavenumbers_cm-1": "45 63 67 97 101 133 143 153 168 189 209 247 260 305 350 363 376 395 428 483 574 580 736 744 771 782 784 863 876 889 925 968 974 1006 1038 1050 1079 1131 1224 1282 1295 1315 1343 1362 1394 1425 1446 1453 2945 2952 2987 3013 3023 3073 3086 3095 3105", "poses_and_their_eV_above_it_on_the_structures_mesh": [["Si to 2 Ni and 1 Si; Cl to 1 Ni; C to 1 Ni (×4)", 0.0], ["Si to 2 Ni and 1 Si; Cl to 1 Ni; C to 1 Ni (×4)", 0.03], ["Si to 2 Ni and 1 Si; Cl to 1 Ni; C to 1 Ni (×4)", 0.08], ["Si to 3 Ni and 2 Si; Cl to 1 Ni (×2); C to 1 Ni (×4)", 0.34]], "structure_Å": "C1 0.00 0.00 4.75; H2 -0.90 -0.63 4.70; H3 0.30 0.06 5.80; H4 -0.28 1.01 4.43; C5 1.16 -0.57 3.93; H6 1.40 -1.58 4.29; H7 2.06 0.05 4.09; C8 0.93 -0.66 2.37; Si9 2.47 -1.53 1.59; Cl10 4.16 -1.08 2.76; Cl11 2.04 -3.60 2.34; C12 0.67 0.74 1.84; H13 1.36 1.55 2.07; C14 -0.73 0.92 1.72; H15 -1.25 1.88 1.78; C16 -1.40 -0.38 1.92; H17 -2.45 -0.48 2.18; C18 -0.40 -1.36 2.11; H19 -0.59 -2.35 2.53; Si(s) 0.98 -1.24 -0.88; Ni(s) 3.19 -1.20 -0.51; Ni(s) 1.90 -3.32 0.08; Ni(s) 0.13 0.84 -0.21; Ni(s) -1.17 -1.35 0.13"}, "run_times": ["a search for a fragment's poses with the learned potential PET-MAD (127 atoms): 1,146 s on 16 vCPUs (Intel Xeon).", "relaxations with a learned potential, and not DFT (127 atoms): 25 s on one shared H100.", "rev-vdW-DF2 relaxation of a slab, 5 runs (108 to 127 atoms): 70 to 1,569 s each on 16 vCPUs (AMD EPYC, Intel Xeon).", "rev-vdW-DF2 single point on a slab, with a search for lower electronic states, 3 runs (108 to 127 atoms): 65 to 739 s each on 16 vCPUs (AMD EPYC, Intel Xeon).", "r²SCAN+rVV10 single point on a slab, with a search for lower electronic states, 2 runs (108 to 127 atoms): 272 to 311 s each on 16 vCPUs (AMD EPYC).", "optB88-vdW single point on a slab, with a search for lower electronic states, 2 runs (108 to 127 atoms): 76 to 208 s each on 16 vCPUs (AMD EPYC, Intel Xeon).", "RPBE single point on a slab, with a search for lower electronic states, 2 runs (108 to 127 atoms): 70 to 169 s each on 16 vCPUs (AMD EPYC, Intel Xeon).", "rev-vdW-DF2 force constants of an adsorbate by finite differences in the DFT code, 4 runs (127 atoms): 843 to 1,179 s each on 16 vCPUs (AMD EPYC, Intel Xeon)."]}